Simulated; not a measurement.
{"formula": "Li3CuNb4O12", "space_group": "P1", "property": "relaxed structure and formation energy", "method": {"name": "r²SCAN", "program": "dft", "known_error": "On oxides and halides in our tests, it missed measured formation enthalpies by 0.07 eV per atom and volumes by 1% on average. Its competing phases and elements may have used any of our builds. Put on one zero, their energies agreed within 0.13 meV per atom in nine of ten, but about one magnetic run in fifty ended in another state."}, "notes": ["A learned potential took the relaxation's first steps, and DFT finished it. No distortion of lower symmetry was looked for, except any that an order of spins or orbitals brings, so the crystal may be unstable against one.", "The hull is built from a list of measured and predicted phases of these elements, in the same method. Most of those were relaxed by a learned potential and then loosely by DFT, which in a few left the potential's cell as it was.", "In our tests the cohesive energies of 22 transition metals missed by 0.4 eV per atom on average, and a compound carries its elements' errors in proportion.", "A label such as Li1 counts that element's sites, in the structure's order.", "The formation energy is relative to bcc Li, fcc Cu, bcc Nb and O₂ molecules.", "Our list of phases has no other structure of this formula, so none was compared.", "The relaxed crystal is itself among the listed phases, one from the Materials Project.", "r²SCAN binds monovalent Cu in oxides too weakly against divalent Cu and the metal, by about 0.1 eV for each Cu atom in our test against measurement. So it makes Cu₂O unstable against CuO and Cu, though the real one is stable.", "r²SCAN puts Cu's and Ag's filled d levels too high, so such a compound's gap is typically 0.8 to 1.5 eV too narrow, and can close."], "caution": "Some of these results are doubtful; see the notes after them.", "structure": {"cell": {"a": 5.161, "b": 5.526, "c": 7.56, "alpha": 84.64, "beta": 89.98, "gamma": 89.95}, "sites": [["Li", "1a", 0, 0, 0], ["Li", "1a", -0.0003, 0.9967, 0.4934], ["Li", "1a", 0.4927, 0.5028, 0.9983], ["Cu", "1a", 0.4971, 0.5907, 0.5393], ["Nb", "1a", 0.498, 0.0656, 0.7758], ["Nb", "1a", 0.5, 0.071, 0.2754], ["Nb", "1a", 0.9937, 0.5664, 0.7865], ["Nb", "1a", 0.9946, 0.5594, 0.2798], ["O", "1a", 0.1229, 0.6106, 0.0439], ["O", "1a", 0.1784, 0.9174, 0.7384], ["O", "1a", 0.1824, 0.2822, 0.3588], ["O", "1a", 0.2955, 0.7937, 0.3598], ["O", "1a", 0.3191, 0.415, 0.7451], ["O", "1a", 0.3724, 0.1077, 0.042], ["O", "1a", 0.6259, 0.0988, 0.5434], ["O", "1a", 0.6783, 0.41, 0.2298], ["O", "1a", 0.6928, 0.7889, 0.8652], ["O", "1a", 0.8051, 0.2874, 0.8628], ["O", "1a", 0.8127, 0.9104, 0.2363], ["O", "1a", 0.8803, 0.6114, 0.5441]], "relaxed_in": "r²SCAN", "before_relaxation": {"source": "a calculated one from the Alexandria database", "space_group": "P1", "cell": {"a": 5.228, "b": 5.62, "c": 7.69, "alpha": 84.44, "beta": 89.98, "gamma": 89.86}, "sites": [["Li", "1a", 0, 0, 0], ["Li", "1a", 0.0004, 0.9972, 0.4926], ["Li", "1a", 0.4937, 0.5048, 0.9983], ["Cu", "1a", 0.4953, 0.6004, 0.5447], ["Nb", "1a", 0.4992, 0.0683, 0.7752], ["Nb", "1a", 0.5002, 0.0722, 0.2752], ["Nb", "1a", 0.9933, 0.5689, 0.7863], ["Nb", "1a", 0.995, 0.5605, 0.2795], ["O", "1a", 0.1231, 0.6129, 0.0449], ["O", "1a", 0.1795, 0.9208, 0.7393], ["O", "1a", 0.1837, 0.2843, 0.3588], ["O", "1a", 0.2975, 0.7952, 0.3619], ["O", "1a", 0.3218, 0.4191, 0.7466], ["O", "1a", 0.3737, 0.1091, 0.043], ["O", "1a", 0.6268, 0.1004, 0.5443], ["O", "1a", 0.6805, 0.4105, 0.2301], ["O", "1a", 0.6953, 0.7931, 0.8664], ["O", "1a", 0.8066, 0.2906, 0.8632], ["O", "1a", 0.8141, 0.912, 0.2379], ["O", "1a", 0.8778, 0.6132, 0.5452]]}}, "values": {"formation_energy_eV_per_atom": -2.619, "energy_above_hull_meV_per_atom": 26, "cohesive_energy_eV_per_atom": 6.04, "band_gap_eV": 1.43, "density_g_per_cm3": 5.01, "volume_Å3_per_atom": 10.73, "magnetic_order": "none", "dimensions_of_bonding": 3, "is_polar": true, "nearest_neighbours_Å": {"Nb–O": 1.86, "Cu–O": 1.97, "Li–O": 2.02}, "neighbours": {"Li1, Li2 and Li3": "6 O at 2.02 to 2.30 Å [LiO₆ octahedron, uneven bonds, angles 74 to 111°]", "Cu": "6 O (3 at 1.97 to 1.98 and 3 at 2.79 to 2.80 Å) [CuO₃ trigonal plane; 3 more O at 2.89 to 2.97 Å]", "Nb1 and Nb4": "6 O (3 at 1.86 to 1.90 and 3 at 2.13 to 2.15 Å) [NbO₆ octahedron, uneven bonds, angles 78 to 100°]", "Nb2 and Nb3": "6 O at 1.87 to 2.16 Å [NbO₆ octahedron, uneven bonds, angles 80 to 100°]", "O1 and O9": "2 Nb at 1.90 to 2.10 Å and 2 Li at 2.04 to 2.27 Å", "O2, O6, O10 and O11": "2 Nb (1 at 1.87 to 1.88 and 1 at 2.14 to 2.16 Å) and 2 Li at 2.05 to 2.30 Å", "O3 and O7": "2 Nb (1 at 1.86 to 1.87 and 1 at 2.14 to 2.15 Å), 1 Li at 2.03 to 2.05 Å and 1 Cu at 2.79 to 2.80 Å", "O4, O5 and O12": "2 Nb at 1.91 to 2.15 Å, 1 Cu at 1.97 to 1.98 Å and 1 Li at 2.20 to 2.22 Å", "O8": "2 Nb at 1.88 and 2.09 Å, 1 Li at 2.02 Å and 1 Cu at 2.79 Å"}, "shortest_distances_of_other_pairs_Å": {"Li–Nb": 3.01, "Cu–Nb": 3.17, "Li–Cu": 3.4, "Nb–Nb": 3.72, "Li–Li": 3.73}, "lowest_mixture_of_other_formulas": [{"formula": "LiNbO3", "space_group": "R3c", "share_of_atoms": 0.625, "formation_energy_eV_per_atom": -2.797, "structure_is_from": "the Materials Project"}, {"formula": "LiNb3O8", "space_group": "P2_1/c", "share_of_atoms": 0.3, "formation_energy_eV_per_atom": -2.864, "structure_is_from": "the Materials Project"}, {"formula": "CuO", "space_group": "C2/c", "share_of_atoms": 0.05, "formation_energy_eV_per_atom": -0.771, "structure_is_from": "the Materials Project"}, {"formula": "Cu", "share_of_atoms": 0.025}], "energy_above_that_mixture_meV_per_atom": 26}, "notes_on_the_results": {"notes": ["Through its 6 O, Li1 shares a face with 1 Nb, edges with 3 Nb, and corners with 6 Li (Li–O–Li 120 to 124°) and 3 Nb. Through its 6 O, Li2 shares a face with 1 Nb, edges with 3 Nb, and corners with 2 Li (Li–O–Li 120 to 124°), 4 Cu and 3 Nb. Through its 6 O, Li3 shares a face with 1 Nb, edges with 3 Nb, and corners with 4 Li (Li–O–Li 121 to 122°), 2 Cu and 3 Nb. Through its 6 O, Cu shares a face with 1 Nb, edges with 3 Nb, and corners with 6 Li and 3 Nb. Through its 6 O, each Nb shares faces with 0 to 1 Li and 0 to 1 Cu, edges with 1 to 3 Li and 0 to 2 Cu, and corners with 1 to 3 Li, 0 to 2 Cu and 6 Nb (Nb–O–Nb 138 to 143°).", "No moments survive from a start with parallel spins.", "Whether the band gap is direct is left open, since the calculated cell is nearly 2 copies of a smaller one, whose bands it folds together."]}, "run_times": {"relaxation_and_ground_state": ["The learned potential PET-MAD, first guess at the structure, which DFT may not use (20 atoms): 13 s on 4 vCPUs (AMD EPYC).", "r²SCAN single point, 2 runs (20 atoms): 15 s (48 k-points, spin-polarised) and 33 s (192 k-points) on 16 vCPUs (Intel Xeon).", "r²SCAN relaxation (20 atoms, 48 k-points, 6 steps): 13 s on 16 vCPUs (Intel Xeon).", "r²SCAN single point with band energies, 2 runs (20 atoms, 48 k-points): 11 s (bands at 53 k-points) and 20 s (bands at 132 k-points) on 16 vCPUs (Intel Xeon).", "r²SCAN single point with band energies (20 atoms, 48 k-points, bands at 15 k-points): 36 s on 4 vCPUs (Intel Xeon).", "Together these used 28 vCPU-minutes."]}}